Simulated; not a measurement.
{"formula": "Y5Mo2O12", "space_group": "Pmn2_1", "property": "lattice thermal conductivity", "of": {"temperature_K": 600}, "method": {"name": "the phonons' Boltzmann equation with three-phonon, four-phonon and isotope scattering but none by spins, and wave-like tunnelling between branches, on forces from r²SCAN+U", "program": "The DFT code, phono3py 4.13 and FourPhonon 1.3, with our own scripts for the force constants", "known_error": "In our test of r²SCAN near 300 K on 7 crystals with such strongly damped phonons, it was typically a factor of 1.4 from the measured value, and mostly too low. None of those was a metal or a magnet, or held hydrogen."}, "notes": ["The crystal is taken as perfectly ordered, and any mixing of its elements on one kind of site, as in a solid solution, would usually lower the conductivity, and greatly if their masses differ widely.", "The conductivity is a mean over directions, for the perfect lattice as it is at 0 K, whether or not that survives to this temperature.", "The force constants were fitted to the forces in 66 randomly displaced supercells, with Born charges found by perturbation theory with PBEsol+U, on the crystal as relaxed in that, with a U of 4.38 eV on Mo.", "The forces are those of the antiferromagnetic state that was calculated, at 0 K. Heat that the spins carry is left out, and so is their scattering of phonons. That scattering would lower the lattice's part, above all where the spins are disordered. In our test at 300 K, MnF₂, MnO and MnTe, and NiO and Fe₂O₃ with a U, came out at 0.7 to 1.4 times their measured conductivities, but Cr₂O₃ at 3.4 times.", "The strongest bonds set the cubic forces' share, which says little of a loosely held atom.", "The carriers' medians are weighted by the heat that each mode carries, and that of the free path needn't be the product of the other two. These medians follow whichever modes still carry the heat, so more scattering can raise them.", "Branches are counted from the lowest at each wavevector.", "The phonons' mesh has 147 wavevectors, and a listed mode's share of the heat is that of all its equivalent wavevectors together. The modes nearest Γ also stand for the longer waves that the mesh misses, so their shares, and those of the lowest frequencies, depend on the mesh.", "Tunnelling between branches is in the conductivity, and is left out of the shares of the heat and of the medians.", "An element's sites are numbered in the order in which the structure lists them.", "The heat capacity and the diffusivity too are the vibrations' alone.", "Wavevectors q are in the reciprocal axes of the conventional cell.", "The remaining notes are on the crystal's structure and ground state.", "The gap in r²SCAN+U may be too narrow, but a U on Mo or W can also open a gap in a crystal that is really a metal.", "r²SCAN+U can choose the wrong magnetic order, or give one to a crystal that really has none.", "With a U, an order of the d orbitals can distort a crystal far more than it really does."], "caution": "Some of these results are doubtful; see the notes after them.", "values": {"conductivity_W_per_m_K": 2.5, "conductivity_by_axis_W_per_m_K": {"a": 2.7, "b": 2.5, "c": 2.2}, "isotopically_pure_conductivity_W_per_m_K": 2.5, "conductivity_in_100_nm_grains_W_per_m_K": 2.0, "conductivity_by_axis_within_one_100_nm_grain_W_per_m_K": {"a": 2.2, "b": 1.8, "c": 2.0}, "frequency_below_which_heat_is_carried_in_100_nm_grains_cm-1": {"50%": 72, "90%": 315}, "percent_of_heat_by_the_lowest_three_branches_in_100_nm_grains": 52, "lattice_thermal_diffusivity_mm2_per_s": 0.84, "isochoric_heat_capacity_MJ_per_m3_K": 2.92, "heat_carriers": {"median_free_path_nm": 23, "median_speed_km_per_s": 3.5, "median_lifetime_ps": 6.0, "percent_of_heat_capacity_that_carries_half_the_heat": 0.24}, "frequency_below_which_heat_is_carried_cm-1": {"50%": 62, "90%": 195}, "percent_of_heat_by_frequency_cm-1": {"0 to 50": 43, "50 to 100": 36, "100 to 150": 8, "150 to 200": 3, "200 to 250": 2, "250 to 300": 1, "300 to 350": 2, "350 to 400": 1, "over 400": 5}, "percent_of_heat_by_branch": {"1": 15, "2": 38, "3": 8, "4": 8, "5": 11, "6": 1, "7 to 114": 20}, "modes_that_carry_the_most_heat": [{"branch": 2, "at": "q = (0, 1/7, 0)", "equivalent_wavevectors": 2, "frequency_cm-1": 25, "speed_km_per_s": 3.8, "lifetime_ps": 87, "percent_of_heat": 11.2}, {"branch": 2, "at": "q = (1/3, 0, 0)", "equivalent_wavevectors": 2, "frequency_cm-1": 37, "speed_km_per_s": 3.8, "lifetime_ps": 32, "percent_of_heat": 7.2}, {"branch": 5, "at": "q = (1/3, 1/7, 0)", "equivalent_wavevectors": 4, "frequency_cm-1": 81, "speed_km_per_s": 6.5, "lifetime_ps": 6.4, "percent_of_heat": 6.5}, {"branch": 4, "at": "q = (1/3, 0, 0)", "equivalent_wavevectors": 2, "frequency_cm-1": 67, "speed_km_per_s": 6.2, "lifetime_ps": 6.4, "percent_of_heat": 4.0}, {"branch": 3, "at": "q = (0, 1/7, 0)", "equivalent_wavevectors": 2, "frequency_cm-1": 45, "speed_km_per_s": 6.8, "lifetime_ps": 7.9, "percent_of_heat": 3.2}, {"branch": 2, "at": "q = (0, 1/7, 1/7)", "equivalent_wavevectors": 4, "frequency_cm-1": 38, "speed_km_per_s": 3.5, "lifetime_ps": 12, "percent_of_heat": 3.2}, {"branch": 1, "at": "q = (1/3, 0, 1/7)", "equivalent_wavevectors": 4, "frequency_cm-1": 45, "speed_km_per_s": 3.4, "lifetime_ps": 9.0, "percent_of_heat": 2.4}, {"branch": 2, "at": "q = (0, 0, 1/7)", "equivalent_wavevectors": 2, "frequency_cm-1": 28, "speed_km_per_s": 3.5, "lifetime_ps": 14, "percent_of_heat": 2.3}], "heat_capacity_weighted_anharmonic_linewidth_percent_of_frequency": 5.7, "cubic_forces_at_classical_thermal_displacements_percent_of_harmonic": 22, "four_phonon_percent_of_heat_carrying_phonons_scattering": 10, "tunnelling_percent_of_conductivity": 33}, "structure": {"cell": {"a": 11.67, "b": 7.472, "c": 5.772}, "sites": [["Y", "2a", 0, 0.1232, 0], ["Y", "4b", 0.1876, 0.3544, 0.4943], ["Y", "4b", 0.1947, 0.8887, 0.5014], ["Mo", "2a", 0, 0.621, 0.7604], ["Mo", "2a", 0, 0.6279, 0.209], ["O", "2a", 0, 0.4242, 0.9853], ["O", "2a", 0, 0.4377, 0.4829], ["O", "2a", 0, 0.8044, 0.4912], ["O", "2a", 0, 0.8278, 0.9914], ["O", "4b", 0.1531, 0.1207, 0.2496], ["O", "4b", 0.1565, 0.1249, 0.7465], ["O", "4b", 0.1591, 0.6253, 0.2508], ["O", "4b", 0.1685, 0.6265, 0.732]], "relaxed_in": "r²SCAN+U (U = 2.7 eV on Mo)", "starting_structure": "a calculated one from the Open Quantum Materials Database"}, "ground_state": {"method": "r²SCAN+U", "program": "dft", "energy_above_hull_meV_per_atom": 0, "magnetic_order": "antiferromagnetic"}, "notes_on_the_results": {"notes": ["Those differ slightly, which adds to the error of any difference between the runs, and can by itself fail a check.", "The conductivity would be 8% higher without four-phonon scattering, and unchanged in the relaxation-time approximation.", "Our own correction for the longest sound waves, which phono3py's mesh samples poorly, gives 14% of the conductivity.", "The grains' walls are taken to scatter every phonon. The conductivity in grains includes 0.80 W/(m K) of tunnelling, which was calculated again with the walls' scattering added to the modes' widths. The values by axis within one grain include tunnelling.", "Tunnelling isn't calculated again for the mean values without four-phonon scattering and with one isotope of each element, but is held at 0.80 W/(m K).", "By the fitted force constants, the lowest optical mode at Γ is 75 cm⁻¹, moving the atoms mostly along c, with 72% of its kinetic energy on Mo (36% on Mo1 and 36% on Mo2) and 26% on O; and the lowest mode of the waves that double the cell, at q = (1/2, 0, 0), is 46 cm⁻¹, moving the atoms mostly along c, with 43% of its kinetic energy on Y (19% on Y3 and 17% on Y2), 33% on Mo (17% on Mo1 and 16% on Mo2) and 24% on O. A mode can be low because its atoms are heavy, so these shares needn't show which atom is held most loosely.", "At 600 K its phonons are strongly damped. Heat then also shifts their frequencies, which is left out, and can change the value by a third or more.", "A separate calculation of its harmonic spectrum, by frozen waves, found no imaginary mode at its own wavevectors.", "The remaining notes are on the crystal's structure and ground state.", "The crystal's relaxation began in space group Pmmn with 38 atoms in the primitive cell, and didn't keep that symmetry.", "A U works against bonds between atoms of Mo or W, and favours moments in their place: in our tests with r²SCAN, it removed the pairs of MoO₂'s measured structure, and took the real La₂Mo₂O₇ from 9 to 67 meV per atom above the hull. Here such atoms have moments and lie near enough to bond, so those moments, the structure and any gap may be false."]}, "run_times": {"this_property": ["Drawing of randomly displaced supercells: 7 s on 4 vCPUs (AMD EPYC).", "r²SCAN+U single point, 71 runs (spin-polarised): from 76 s (114 atoms, 6 k-points) to 13 min (190 atoms, 12 k-points) on 16 vCPUs, summing to 4.3 h.", "r²SCAN+U single point, 3 runs (6 k-points, spin-polarised): from 7.2 min (114 atoms) to 51 min (190 atoms) on 16 vCPUs (AMD EPYC), summing to 72 min.", "PBEsol+U single point, 2 runs (38 atoms, 16 k-points, spin-polarised): 40 to 54 s each on 4 vCPUs (AMD EPYC).", "PBEsol+U single point (38 atoms, 80 k-points, spin-polarised): 49 s on 16 vCPUs (AMD EPYC).", "PBEsol+U search for the lowest filling of the orbitals (38 atoms, 8 k-points, spin-polarised, light settings): 3.5 min on 4 vCPUs (AMD EPYC).", "PBEsol+U relaxation (38 atoms, 16 k-points, spin-polarised, 9 steps): 73 s on 16 vCPUs (AMD EPYC).", "PBEsol+U single point with band energies, 5 runs (38 atoms, 80 k-points, spin-polarised): from 54 s (bands at 10 k-points) to 2.0 min (bands at 76 k-points) on 16 vCPUs (AMD EPYC), summing to 6.7 min.", "PBEsol+U DFPT permittivity and Born charges with their ground state (38 atoms, 36 k-points, further k-points of its own for the field's response, spin-polarised): 4.0 min on 16 vCPUs (AMD EPYC).", "phono3py and FourPhonon, phonon Boltzmann transport with three-phonon scattering and randomly sampled four-phonon processes, after a fit of force constants to given forces (38 atoms, 147 three-phonon q-points): 19 min on 16 vCPUs (AMD EPYC).", "Together these used 97 vCPU-hours."]}}